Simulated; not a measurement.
{"step": "CH* + O* → OH* + C*", "face": "Ir(211)", "about": "Part of a network of reactions for the thermal atomic layer deposition of Ir on itself. The slab was cut from the crystal at rev-vdW-DF2's lattice (a = 3.859 Å), and is 8.5 Å thick, with its lowest 50% of atoms held. It has (111) terraces three atoms wide, between (100) steps. In rev-vdW-DF2's tests of this slab with Cl, CO and an adatom, a finer k-mesh than the energies' moved an energy of adsorption by up to 0.008 eV (0.4%), a wider cell (where the site was the same) by 0.009 eV (0.5%), and more held layers by 0.02 eV (1.2%), where the percentages are of those energies' mean size.", "method": "Plane-wave PAW DFT in our DFT code. rev-vdW-DF2 made the structures and vibrations, from starts that learned potentials proposed, and r²SCAN+rVV10, optB88-vdW and RPBE are single points on those structures. optB88-vdW is close kin to rev-vdW-DF2, so their agreement shows little, and RPBE has no dispersion, so it binds large fragments too weakly. A star marks what is adsorbed. Each fragment is alone in its cell on a clean face, where a film that grows is crowded and rough. Energies are electronic, with no zero-point energy unless they say so. The slab is Ir72, with its lowest 36 atoms held, in a cell of 1.09 nm² by 22.5 Å, with a dipole correction. Its k-mesh is 2×2 shifted for structures and 3×3 shifted for energies, which are extrapolated from a Gaussian smearing of 0.2 eV. Each energy had a search for lower electronic states. rev-vdW-DF2's also tested for a magnet, and the other methods have spin only where it found one. Wavenumbers are with the slab held still, so by the reduced mass the stretch of a bond to one of its atoms is too low, by up to about half where that atom is much the lighter. Reactants and products are each at their lowest found, and apart, from runs that aren't among those timed here. Atoms count as bonded within 1.22 times the sum of their covalent radii plus 0.1 Å, and hollows of different stacking aren't told apart.", "search": "The learned potential PET-MAD began 18 scans and 40 guesses with the bonds half made, and refined the lowest, which it also tried at 24 other places. Another learned potential climbed from 32 copies of the lowest tops. DFT tried 2 of the lowest paths, and a lower one may exist. Moves between sites and conformers are taken to be faster than the step. One calculator jumped between all these structures, which is the likely cause of any warning on its trajectory's energy.", "known_errors": ["Against 15 barriers of small molecules on Ru, Rh, Ir and NiAl, derived from measurements (three are those of functionals that match molecular beams, one of them RPBE), the mean absolute error was 0.41 eV (46% of the mean size) in rev-vdW-DF2, 0.50 (55%) in r²SCAN+rVV10, 0.35 (39%) in optB88-vdW and 0.16 (18%) in RPBE. On average rev-vdW-DF2 put the 7 from the gas 0.56 eV (77%) too low, the 5 splittings on the surface 0.29 eV (31%) too low and the 3 recombinations 0.28 eV (22%) too high. In rev-vdW-DF2, 29 differences between them of over 0.2 eV (0.87 on average) were 58% off, and 86% had the right sign. So rev-vdW-DF2 missed our pass mark (0.2 eV and 25%, with differences under 50% off and 85% right in sign). RPBE met it. Trends between faces are barely tested. No measured case had a halogen, a precursor or a large ligand, or was on Mo or a silicide.", "A random 162 steps were searched again on PET-MAD alone, about three times as hard and from another seed. In rev-vdW-DF2 its top was over 0.1 eV lower (about 14% of a typical barrier) in 24, and that much higher in 11. Only 10 of the lower ones were converged saddles that lead to the products, and those were at most 0.5 eV lower.", "As a test of the program alone, VASP made r²SCAN+rVV10 single points on the same structures for 1099 steps of smaller fragments without spin. Its barriers differed from our DFT code's by a mean 0.004 eV (0.6% of their mean size), and by at most 0.03."], "outcome": "The top is a saddle that was converged on DFT's forces, with a negative curvature along its mode. DFT relaxations from its two sides gave the structures before and after it. Those could stop at 0.05 eV/Å, so either may be a shelf and no true minimum.", "top_above_the_reactants_eV": {"rev-vdW-DF2": 1.35, "r²SCAN+rVV10": 1.31, "optB88-vdW": 1.42, "RPBE": 1.54, "range": "0.23 eV, 16% of their mean size (0.11 eV without RPBE)"}, "reaction_energy_eV": {"rev-vdW-DF2": 0.34, "r²SCAN+rVV10": 0.24, "optB88-vdW": 0.36, "RPBE": 0.39, "range": "0.15 eV, 45% of their mean size (0.12 eV without RPBE)", "signs": "agree"}, "rates": {"about": "By transition-state theory, at kT/h over the highest in free energy of the top and the two sides, with no tunnelling, diffusion or count of equivalent paths. Where two fragments meet, a constant is per site, and is to be multiplied by both coverages. The adsorbate's atoms vibrate harmonically on a rigid slab, with imaginary modes and those under 50 cm⁻¹ raised to that, which understates the entropy of what is loosely bound.", "°C": [200, 300, 400], "forward": {"rev-vdW-DF2_zero_point_change_to_the_top_eV": -0.11, "rev-vdW-DF2_prefactor_over_the_top_at_300_°C_per_s": "6.1e+12", "log10_rate_constant_per_s": {"rev-vdW-DF2": [-0.4, 1.9, 3.6], "r²SCAN+rVV10": [-0.1, 2.2, 3.8], "optB88-vdW": [-1.2, 1.3, 3.0], "RPBE": [-2.4, 0.3, 2.1], "range": [2.3, 1.9, 1.7], "range_without_RPBE": [1.1, 0.9, 0.8]}}, "backward": {"rev-vdW-DF2_zero_point_change_to_the_top_eV": -0.14, "rev-vdW-DF2_prefactor_over_the_top_at_300_°C_per_s": "3.3e+12", "log10_rate_constant_per_s": {"rev-vdW-DF2": [3.3, 4.9, 6.0], "r²SCAN+rVV10": [2.5, 4.3, 5.5], "optB88-vdW": [2.6, 4.4, 5.6], "RPBE": [1.8, 3.7, 5.0], "range": [1.5, 1.2, 1.0], "range_without_RPBE": [0.8, 0.6, 0.5]}}}, "in_rev-vdW-DF2": {"apart": {"CH*": "C to 3 Ir", "O*": "O to 2 Ir", "C*": "C to 3 Ir", "OH*": "O to 2 Ir"}, "along_the_path": {"before": {"eV_against_the_top_on_the_structures_mesh": -1.0, "parting_C1–H2_Å": 1.09, "forming_H2–O3_Å": 2.41, "bonded": "C to 3 Ir; O to 2 Ir"}, "top": {"eV_against_the_top_on_the_structures_mesh": 0.0, "parting_C1–H2_Å": 1.44, "forming_H2–O3_Å": 1.15, "bonded": "C to 3 Ir; O to 2 Ir"}, "after": {"eV_against_the_top_on_the_structures_mesh": -0.17, "parting_C1–H2_Å": 2.62, "forming_H2–O3_Å": 0.98, "bonded": "C to 3 Ir; O to 2 Ir"}}, "at_the_top": {"bonds_to_the_slab_Å": {"C1–Ir(s)": [1.93, 2.04, 2.04], "O3–Ir(s)": [2.04, 2.04]}, "own_bonds_Å": {"H2–O3": 1.15}, "bader_charge_e": -0.92, "bader_charges_e": {"C1": -0.53, "H2": 0.47, "O3": -0.87}, "work_function_eV": {"clean": 5.53, "with_it": 5.62}, "d_band_centre_of_the_bonded_atoms_when_clean_eV": -2.1, "largest_move_of_a_slab_atom_Å": 0.13, "wavenumbers_cm-1": "1104i 323 347 382 466 500 791 1110 1349", "structure_Å": "C1 0.00 0.00 0.14; H2 -0.65 -0.80 1.15; O3 -1.36 -1.67 1.36; Ir(s) -1.40 0.49 -1.26; Ir(s) 0.76 -1.27 -1.26; Ir(s) 1.12 1.38 -0.61; Ir(s) -2.90 -1.31 0.07; Ir(s) -0.70 -3.11 0.07"}}, "run_times": ["a search for a fragment's poses with the learned potential PET-MAD (74 atoms): 84 s on 16 vCPUs (AMD EPYC).", "a search for a step's saddles with the learned potential PET-MAD (75 atoms): 896 s on 16 vCPUs (AMD EPYC).", "rev-vdW-DF2 search for a saddle and its ends in our DFT code, with the learned potential PET-MAD choosing the steps (75 atoms): 428 s on 16 vCPUs (AMD EPYC).", "rev-vdW-DF2 relaxation of a slab in our DFT code (72 atoms): 37 s on 16 vCPUs (AMD EPYC).", "rev-vdW-DF2 single point on a slab in our DFT code, with a search for lower electronic states, 3 runs (72 to 75 atoms): 26 to 536 s each on 16 vCPUs (AMD EPYC, Intel Xeon).", "r²SCAN+rVV10 single point on a slab in our DFT code, with a search for lower electronic states, 2 runs (72 to 75 atoms): 165 to 451 s each on 16 vCPUs (AMD EPYC, Intel Xeon).", "optB88-vdW single point on a slab in our DFT code, with a search for lower electronic states, 2 runs (72 to 75 atoms): 40 to 84 s each on 16 vCPUs (AMD EPYC, Intel Xeon).", "RPBE single point on a slab in our DFT code, with a search for lower electronic states, 2 runs (72 to 75 atoms): 46 to 47 s each on 16 vCPUs (AMD EPYC).", "searches for saddles and their ends with a learned potential, and not DFT (75 atoms): 16 s on one shared H100.", "rev-vdW-DF2 force constants of an adsorbate by finite differences in our DFT code (75 atoms): 307 s on 16 vCPUs (AMD EPYC)."]}